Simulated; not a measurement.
{"formula": "YRhPt2", "space_group": "P4/mmm", "property": "plasma frequency and Fermi velocity", "method": {"name": "r²SCAN", "program": "The DFT code and BoltzTraP2 26.3.1", "known_error": "In our tests on 28 metals, its plasma frequencies missed the measured ones by 13% in the median and were mostly too high, most of all in the magnets Fe and FeSn, at 1.7 and 2.6 times the measured."}, "notes": ["BoltzTraP2 interpolated the bands from 693 irreducible k-points. The sums over the Fermi surface are at 300 K, without spin–orbit coupling. The plasma frequency is Drude's, unscreened. All electrons are taken to have one mean free path λ, which isn't calculated. Correlations that make electrons heavier are left out."], "structure": {"cell": {"a": 4.037, "c": 4.129}, "sites": [["Y", "1a", 0, 0, 0], ["Rh", "1c", 0.5, 0.5, 0], ["Pt", "2e", 0, 0.5, 0.5]], "relaxed_in": "r²SCAN", "starting_structure": "a calculated one from the Alexandria database"}, "values": {"plasma_frequency_eV": 5.51, "rms_fermi_velocity_1e5_m_per_s": 4.56, "resistivity_times_mean_free_path_1e-16_ohm_m2": 8.05, "lowest_plasma_frequency_eV": 5.4, "highest_plasma_frequency_eV": 5.56, "resistivity_times_mean_free_path_along_best_axis_1e-16_ohm_m2": 7.85, "resistivity_times_mean_free_path_along_worst_axis_1e-16_ohm_m2": 8.15}, "ground_state": {"method": "r²SCAN", "program": "dft", "energy_above_hull_meV_per_atom": 29, "magnetic_order": "none"}, "notes_on_the_results": {"notes": ["The plasma frequency is 5.56 eV in the ab plane and 5.40 along c, with a root mean square of 5.51. On their own k-mesh, these sums have 0.94 states per eV and atom at the Fermi level.", "The resistivity times λ is 8.15 × 10⁻¹⁶ Ω m² in the ab plane and 7.85 along c, with a harmonic mean of 8.05."]}, "run_times": {"this_property": ["r²SCAN single point with band energies, 5 runs (4 atoms, 640 k-points): from 8 s (bands at 115 k-points) to 14 s (bands at 320 k-points) on 4 vCPUs (AMD EPYC), summing to 59 s.", "BoltzTraP2, band interpolation and Boltzmann transport, 3 runs (4 atoms, 5 bands): from 9 s (115 irreducible k-points) to 14 s (693 irreducible k-points) on 4 vCPUs (Intel Xeon), summing to 33 s.", "Together these used 6.1 vCPU-minutes."]}}